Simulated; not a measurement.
{"formula": "Sr3B6O11(OH)2", "space_group": "P-1", "property": "band gap", "method": {"name": "HSE06, without phonons or spin–orbit coupling, but for the values that name the coupling", "program": "dft"}, "structure": {"cell": {"a": 6.623, "b": 6.671, "c": 11.392, "alpha": 91.07, "beta": 94.46, "gamma": 93.24}, "sites": [["Sr", "2i", 0.0679, 0.3781, 0.2648], ["Sr", "2i", 0.3214, 0.2367, 0.9724], ["Sr", "2i", 0.3753, 0.7267, 0.4784], ["H", "2i", 0.2536, 0.6574, 0.9048], ["H", "2i", 0.486, 0.3577, 0.7454], ["B", "2i", 0.0531, 0.8541, 0.2766], ["B", "2i", 0.1158, 0.7795, 0.0652], ["B", "2i", 0.1767, 0.2361, 0.5596], ["B", "2i", 0.2646, 0.966, 0.7021], ["B", "2i", 0.3813, 0.979, 0.2016], ["B", "2i", 0.4595, 0.6613, 0.7719], ["O", "2i", 0.0121, 0.2752, 0.6253], ["O", "2i", 0.0114, 0.7287, 0.1639], ["O", "2i", 0.0346, 0.7247, 0.9575], ["O", "2i", 0.0584, 0.97, 0.7313], ["O", "2i", 0.2418, 0.3621, 0.4785], ["O", "2i", 0.2693, 0.8974, 0.2954], ["O", "2i", 0.2835, 0.0628, 0.5835], ["O", "2i", 0.3004, 0.8913, 0.0827], ["O", "2i", 0.3096, 0.7514, 0.6915], ["O", "2i", 0.3673, 0.1988, 0.1952], ["O", "2i", 0.3726, 0.5858, 0.8818], ["O", "2i", 0.4075, 0.0739, 0.7874], ["O", "2i", 0.4597, 0.5171, 0.2851]], "relaxed_in": "r²SCAN", "starting_structure": "a measured one from the Crystallography Open Database"}, "values": {"band_gap_eV": 6.93, "gap_type": "direct", "valence_top_at": "Γ", "conduction_bottom_at": "Γ", "least_direct_gap_eV": 6.93, "band_gap_with_spin_orbit_eV": 6.93}, "ground_state": {"method": "r²SCAN", "program": "dft", "energy_above_hull_meV_per_atom": 0, "band_gap_eV": 5.74, "magnetic_order": "none"}, "notes_on_the_results": {"notes": ["Spin–orbit coupling doesn't change the gap in r²SCAN on this structure, and so is taken not to change HSE06's."], "on_the_method": {"known_error": "In our tests on 19 crystals other than halides to which it gave over 6 eV, HSE06 missed the measured gap, mostly an edge of absorption, by 0.65 eV on average, and was usually too narrow."}}, "run_times": {"this_property": ["HSE06 single point with band energies (48 atoms, 12 k-points, bands at 6 k-points): 46 s on 16 vCPUs (AMD EPYC).", "r²SCAN+SOC single point with band energies (48 atoms, 18 k-points, with a search for the band edges over many further k-points): 44 s on 16 vCPUs (AMD EPYC).", "Together these used 24 vCPU-minutes.", "Of these, the runs added for a study of the band edges with spin–orbit coupling (methods run: r²SCAN+SOC) used 12 vCPU-minutes.", "A calculation may also rest on runs that weren't added for it."]}}